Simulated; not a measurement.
{"formula": "BaAlNbO5", "space_group": "C2/c", "property": "Seebeck coefficient against doping and temperature", "of": {"carriers": "holes"}, "method": {"name": "Boltzmann equation at a constant relaxation time, on r²SCAN's bands with spin–orbit coupling", "program": "The DFT code and BoltzTraP2 26.3.1", "known_error": "In our only tests with gaps over 1 eV in r²SCAN, on three oxides and TiCoSb, whose gaps reach 2.2 eV, it fell short of all 14 measured coefficients, typically by a third."}, "notes": ["BoltzTraP2 interpolated the bands from 581 k-points that symmetry leaves distinct, and misses further points near the edges by about 1 meV.", "Each mass is that of one parabolic band with as many holes and the same conductivity or Seebeck coefficient.", "The values without an axis are for grains of all orientations side by side. In so low a symmetry the axes are the conductivity's principal ones, which are found anew at each doping and temperature.", "While one sign of carrier conducts, the coefficient depends on how the relaxation time changes with energy, and not on its length. The second set of values has scattering in proportion to the density of states, which in doped crystals missed measurements by more, nearly always falling short, and sometimes had the wrong sign.", "Doping only moves the Fermi level in the static crystal's bands, which is crude at 10²¹ per cm³. Phonon drag and polarons are left out, and whether the crystal can be so doped or so heated isn't calculated.", "The remaining notes are on the crystal's structure and ground state.", "In a wide-gap oxide of Ti, V, Nb, Ta, Mo or W, the gap in r²SCAN is typically 0 to 15% below the measured edge of absorption, by our tests."], "caution": "Some of these results are doubtful; see the notes after them.", "structure": {"cell": {"a": 7.042, "b": 9.358, "c": 7.524, "beta": 114.39}, "sites": [["Ba", "4e", 0, 0.3321, 0.25], ["Al", "4e", 0, 0.6898, 0.25], ["Nb", "4a", 0, 0, 0], ["O", "4e", 0, 0.0556, 0.25], ["O", "8f", 0.0856, 0.1989, 0.605], ["O", "8f", 0.204, 0.4281, 0.8987]], "relaxed_in": "r²SCAN", "starting_structure": "a guess, made by putting other elements into a known structure and scaling its cell"}, "values": {"net_doping_per_cm3": [1e+18, 1e+19, 1e+20, 1e+21], "seebeck_coefficient_microvolt_per_K": {"300 K": [707, 510, 315, 140], "600 K": [786, 588, 390, 196], "900 K": [824, 626, 427, 230]}, "seebeck_coefficient_with_scattering_by_density_of_states_microvolt_per_K": {"300 K": [619, 421, 230, 82], "600 K": [727, 529, 332, 149], "900 K": [780, 582, 384, 191]}, "seebeck_coefficient_by_axis_microvolt_per_K": {"best conducting": {"300 K": [720, 522, 327, 147], "600 K": [792, 593, 395, 199], "900 K": [824, 625, 427, 228]}, "second": {"300 K": [682, 484, 290, 118], "600 K": [779, 581, 384, 194], "900 K": [830, 631, 433, 239]}, "third": {"300 K": [685, 487, 293, 125], "600 K": [768, 569, 372, 180], "900 K": [819, 621, 423, 229]}}, "conductivity_over_relaxation_time_1e18_per_ohm_m_s": {"300 K": [0.012, 0.12, 1.2, 11], "600 K": [0.0092, 0.092, 0.91, 8.4], "900 K": [0.0071, 0.071, 0.7, 6.6]}, "conductivity_over_relaxation_time_by_axis_1e18_per_ohm_m_s": {"best conducting": {"300 K": [0.024, 0.24, 2.4, 24], "600 K": [0.02, 0.2, 2.0, 18], "900 K": [0.015, 0.15, 1.5, 14]}, "second": {"300 K": [0.0062, 0.062, 0.6, 4.8], "600 K": [0.0041, 0.041, 0.4, 3.6], "900 K": [0.0031, 0.031, 0.31, 2.9]}, "third": {"300 K": [0.0061, 0.06, 0.59, 4.8], "600 K": [0.0039, 0.039, 0.39, 3.4], "900 K": [0.0028, 0.028, 0.28, 2.6]}}, "fermi_level_below_the_valence_band_top_eV": {"300 K": [-0.14, -0.08, -0.02, 0.06], "600 K": [-0.35, -0.23, -0.11, 0.02], "900 K": [-0.59, -0.41, -0.23, -0.04]}, "conductivity_mass_in_electron_masses": {"300 K": [2.3, 2.3, 2.4, 2.5], "600 K": [3.1, 3.1, 3.1, 3.3], "900 K": [4.0, 4.0, 4.0, 4.3]}, "seebeck_mass_in_electron_masses": {"300 K": [5.2, 5.3, 5.3, 5.5], "600 K": [4.8, 4.8, 4.8, 4.6], "900 K": [4.3, 4.3, 4.3, 4.1]}, "highest_power_factor_over_relaxation_time_1e10_W_per_m_K2_s": {"300 K": 22, "600 K": 32, "900 K": 35}, "doping_at_that_power_factor_per_cm3": {"300 K": 8e+20, "600 K": 1e+21, "900 K": 1e+21}, "seebeck_coefficient_at_that_power_factor_microvolt_per_K": {"300 K": 156, "600 K": 196, "900 K": 230}, "gap_of_these_bands_eV": 3.46}, "ground_state": {"method": "r²SCAN", "program": "dft", "energy_above_hull_meV_per_atom": 56, "magnetic_order": "none"}, "notes_on_the_results": {"notes": ["The bands have a gap of 3.46 eV, against a gap of 3.47 eV without spin–orbit coupling.", "Within 0.3 eV of their top, the valence bands have maxima at a point near k = (0.47, 0, −0.13) (2 valleys), at the zone-boundary point k = (0, 1, 0) (one valley, 0.04 eV lower), at a point near k = (0.5, 0, −0.45) (2 valleys, 0.20 eV lower) and at a point near k = (0.1, 0.26, −0.02) (4 valleys, 0.26 eV lower). Here k is in the reciprocal axes of the conventional cell. Valleys with a barrier of under 15 meV between them count as one.", "The highest power factor is sought among the dopings of 10¹⁷ to 10²¹ per cm³ that give the coefficient the carriers' own sign, and leave the Fermi level within 0.5 eV of the gap. At 600 and 900 K it is still rising at one of those limits."]}, "run_times": {"this_property": ["r²SCAN+SOC single point with band energies, 3 runs (16 atoms, 45 k-points): from 20 s (bands at 55 k-points) to 83 s (bands at 297 k-points) on 16 vCPUs (Intel Xeon), summing to 3.0 min.", "BoltzTraP2, band interpolation and Boltzmann transport (16 atoms, 17 bands, 581 irreducible k-points): 9 s on 4 vCPUs (Intel Xeon).", "BoltzTraP2, band interpolation and search for valleys (16 atoms, 17 bands, 581 irreducible k-points): 4 s on 4 vCPUs (Intel Xeon).", "Together these used 49 vCPU-minutes."]}}